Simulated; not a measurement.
{"formula": "C10H8Br4CdN2", "space_group": "P2_1/c", "property": "surface energy and band edges", "of": {"face": "(1 1 -2)", "terminations": ["H (out of C5H4Br), with CH (out of C3NH2) at 0.33 Å, CBr (out of CdC4H2Br2) at 0.52 Å, C (out of C3NH2) at 0.67 Å, C2H (out of C5H4Br) at 1.08 Å, N at 1.28 Å, HBr (out of HBr2) at 1.41 Å and Cd at 2.11 Å beneath it as cut", "Br (out of HBr2), with C3H3Br (out of C5H4Br) at 0.44 Å, C2NH2 (out of C3NH2) at 0.75 Å, CdC3H2Br (out of CdC4H2Br2) at 0.92 Å, C2NH (out of C3NH2) at 1.09 Å, C5H3Br (out of C5H4Br) at 1.43 Å and N at 1.69 Å beneath it as cut"]}, "method": {"name": "r²SCAN+rVV10 on a slab, with HSE06 for the band edges that are marked so", "program": "dft", "known_error": "In our tests on ten faces, ionisation energies were on average 0.4 eV off in HSE06 and 0.8 in r²SCAN, and up to 1.1 and 1.7 too low (MgO), and seven faces' affinities 0.3 and 0.4 eV off on average, and up to 0.9 and 1.2; the surface energy is untested."}, "notes": ["Layers, chains or molecules can stay where the learned potential left them, with forces under the limit, so the outer atoms' moves are unsure.", "The cut isn't flat, but goes round some atoms.", "The cut breaks 1.9 Cd–Br (2.77 Å) bonds per nm², for the two new faces together.", "The slab's two sides differ, so its energy and stress are their means, and any pair of numbers is in the order of the terminations.", "The slab is bare and stoichiometric. A learned potential (PET-OMat) chose its cut and starting positions, from which r²SCAN+rVV10 relaxed it, with its middle held. A reconstruction may have been missed.", "The remaining notes are on the crystal's structure and ground state.", "The gap in r²SCAN+rVV10 is typically 20 to 30% too narrow, by our tests."], "structure": {"cell": {"a": 3.908, "b": 14.681, "c": 11.835, "beta": 89.52}, "sites": [["N", "4e", 0.0057, 0.1578, 0.9517], ["H", "4e", -0.0077, 0.0868, 0.3708], ["H", "4e", 0.243, 0.7045, 0.2589], ["H", "4e", 0.2232, 0.632, 0.7011], ["H", "4e", 0.2356, 0.1958, 0.1011], ["Cd", "2a", 0, 0, 0], ["C", "4e", -0.0036, 0.1583, 0.3933], ["C", "4e", 0.1326, 0.7241, 0.1789], ["C", "4e", 0.1231, 0.685, 0.6471], ["C", "4e", 0.1308, 0.2205, 0.0223], ["C", "4e", 0.1296, 0.1876, 0.4953], ["Br", "4e", 0.3066, 0.1034, 0.6008], ["Br", "4e", 0.501, 0.5329, 0.3378]], "relaxed_in": "r²SCAN+rVV10", "starting_structure": "a measured one from the Crystallography Open Database", "slab": {"atoms": 300, "thickness_A": 19.0, "surface_cell": {"a": 14.24, "b": 15.19, "gamma": 98.2}}}, "values": {"mean_surface_energy_J_per_m2": 0.2, "ionisation_energy_eV": [6.45, 6.54], "electron_affinity_eV": [3.05, 3.14], "ionisation_energy_hse06_eV": [6.9, 6.99], "electron_affinity_hse06_eV": [2.63, 2.72], "mean_tensile_surface_stress_averaged_over_directions_N_per_m": 0.1, "outer_atoms_move_out_from_slab_middle_A": [{"H": 0.02}, {"Br": 0.12}]}, "ground_state": {"method": "r²SCAN+rVV10", "program": "dft", "energy_above_hull_meV_per_atom": 299, "magnetic_order": "none"}, "notes_on_the_results": {"notes": ["Another cut of this face gives 0.2 J/m², as the mean of its two sides."]}, "run_times": {"this_property": ["The learned potential PET-OMat, first guess at the structure, which DFT may not use (50 atoms): 37 s on 4 vCPUs (AMD EPYC).", "The learned potential PET-OMat, screening and relaxations of candidate slabs, 4 runs: from 3.4 min (at most 128 atoms, 1 face) to 21 min (at most 200 atoms, 9 faces) on 16 vCPUs, summing to 34 min.", "r²SCAN+rVV10 single point, 17 runs: from 17 s (50 atoms, 4 k-points, cell with vacuum) to 6.0 min (300 atoms, 4 k-points, cell with vacuum) on 16 vCPUs (Intel Xeon), summing to 31 min.", "r²SCAN+rVV10 relaxation in a fixed cell, 8 runs (cell with vacuum): from 58 s (50 atoms, 10 k-points, 7 steps) to 19 min (300 atoms, 4 k-points, 11 steps) on 16 vCPUs, summing to 58 min.", "r²SCAN+rVV10 single point with band energies, 6 runs: from 5 s (50 atoms, 12 k-points, bands at 1 k-point) to 9.2 min (300 atoms, 4 k-points, bands at 14 k-points, cell with vacuum) on 16 vCPUs, summing to 19 min.", "HSE06 single point with band energies (50 atoms, 10 k-points, bands at 3 k-points): 38 s on 32 vCPUs (Intel Xeon).", "HSE06 single point, 4 runs (cell with vacuum): from 65 s (50 atoms, 4 k-points) to 6.7 min (200 atoms, 1 k-point) on 16 vCPUs (Intel Xeon), summing to 14 min.", "Together these used 42 vCPU-hours.", "These runs were for 4 cuts of its faces together."]}}